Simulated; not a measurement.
{"formula": "BaSrMgAs2", "space_group": "Cmc2_1", "property": "Pockels effect", "method": {"name": "r²SCAN perturbation theory for χ⁽²⁾, the Raman tensors and the Born charges, and r²SCAN+rVV10 finite displacements for the vibrations at Γ, in a clamped cell at 0 K and at low optical frequency", "program": "The DFT code, with our own scripts for combining those by Veithen, Gonze and Ghosez's formula", "known_error": "In our tests on three crystals whose gaps in r²SCAN are under 1.5 eV, CdSe's r was 0.9 times the measured one, GaAs's 1.4 times, and CuCl's had the wrong sign."}, "notes": ["r is in Voigt's notation, with x, y and z along a, b and c. Symmetry gives the entries that aren't listed, and all change sign in the inverted crystal.", "Each largest value is over all polarisations of the light and directions of the field. The field's sense, which isn't given, is the one that makes r positive, and its parts' signs follow that.", "A field E changes the refractive index n by −n³rE/2.", "The remaining notes are on the crystal's structure and ground state.", "The gap in r²SCAN+rVV10 is typically 20 to 30% too narrow, by our tests."], "values": {"largest_r_pm_per_V": 3.27, "largest_n3r_pm_per_V": 71.0, "largest_n3r_over_the_permittivity_along_the_field_pm_per_V": 4.82, "of_the_largest_r": {"light_polarised": "along c", "field": "along c", "electrons_part_pm_per_V": 1.45, "ions_part_pm_per_V": 1.83, "clamped_permittivity_along_the_field": 14.7, "vibrations_that_give_most": [{"frequency_cm-1": 143, "part_pm_per_V": 0.86, "kinetic_energy": "53% on As and 38% on Sr"}, {"frequency_cm-1": 190, "part_pm_per_V": 0.64, "kinetic_energy": "83% on Mg and 16% on As"}, {"frequency_cm-1": 120, "part_pm_per_V": 0.62, "kinetic_energy": "63% on As and 28% on Ba"}]}, "r_pm_per_V": {"r33": 3.27, "r42": -1.7, "r23": -1.57, "r13": -1.39, "r51": -0.71}, "electrons_parts_pm_per_V": {"r33": 1.45, "r42": -0.36, "r23": -0.36, "r13": -0.11, "r51": -0.11}, "ions_parts_pm_per_V": {"r33": 1.83, "r42": -1.34, "r23": -1.21, "r13": -1.28, "r51": -0.6}, "refractive_indices_for_light_polarised": {"along a": 2.791, "along b": 2.773, "along c": 2.789}}, "structure": {"cell": {"a": 4.53, "b": 17.522, "c": 7.593}, "sites": [["Ba", "4a", 0, 0.2026, 0], ["Sr", "4a", 0, 0.0322, 0.3169], ["Mg", "4a", 0, 0.4079, 0.1643], ["As", "4a", 0, 0.1644, 0.5801], ["As", "4a", 0, 0.4435, 0.522]], "relaxed_in": "r²SCAN+rVV10", "starting_structure": "a calculated one, made by putting other elements into a structure from the Materials Project or the Crystallography Open Database and relaxing it with the learned potential PET-OMat"}, "ground_state": {"method": "r²SCAN+rVV10", "program": "dft", "energy_above_hull_meV_per_atom": 0, "magnetic_order": "none"}, "notes_on_the_results": {"notes": ["The electrons' response keeps r²SCAN's own gap, which is about 1.3 eV on its k-mesh, though a mesh can miss the band edges. The cell is clamped, as above its acoustic resonances, so the part that a piezoelectric strain adds is left out.", "The product n³r is largest for about the same light and field as r.", "The ratio of n³r to the clamped permittivity along the field is largest for about the same light and field as r."]}, "run_times": {"this_property": ["r²SCAN DFPT Raman tensors and χ⁽²⁾ with their ground state (10 atoms, 75 k-points, 600-point k-mesh for the density and further k-points of its own for the field's response): 10 min on 16 vCPUs (Intel Xeon).", "r²SCAN+rVV10 finite-difference Γ-point phonons with their ground state (10 atoms, 80 k-points): 1.9 min on 16 vCPUs (AMD EPYC).", "r²SCAN DFPT permittivity and Born charges with their ground state (10 atoms, 80 k-points, 270-point k-mesh for the density and further k-points of its own for the field's response): 17 min on 4 vCPUs (AMD EPYC 7R43).", "Together these used 4.3 vCPU-hours."]}}